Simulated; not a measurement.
{"formula": "Sr3Zn3Ge2", "space_group": "Cmcm", "property": "relaxed structure and formation energy", "method": {"name": "r²SCAN", "program": "dft", "known_error": "On alloys and other crystals with few anions or none in our tests, it missed measured formation enthalpies by 0.05 eV per atom and volumes by 1.5% on average. Its competing phases and elements may have used any of our builds. Put on one zero, their energies agreed within 0.13 meV per atom in nine of ten, but about one magnetic run in fifty ended in another state."}, "notes": ["The hull is built from a list of measured and predicted phases of these elements, in the same method. Most of those were relaxed by a learned potential and then loosely by DFT, which in a few left the potential's cell as it was.", "The states at the Fermi level are averaged over about 0.1 eV.", "A label such as Sr1 counts that element's sites, in the structure's order.", "The formation energy is relative to fcc Sr (ferromagnetic in r²SCAN, unlike the real metal; the moments lower that metal by about 8 meV per Sr atom), hcp Zn and diamond Ge.", "Our list of phases has no other structure of this formula, so none was compared."], "structure": {"cell": {"a": 4.315, "b": 11.81, "c": 16.49}, "sites": [["Sr", "4c", 0, 0.0625, 0.25], ["Sr", "8f", 0, 0.3526, 0.0908], ["Zn", "4c", 0, 0.7741, 0.25], ["Zn", "8f", 0, 0.0728, 0.0567], ["Ge", "8f", 0, 0.3558, 0.6141]], "relaxed_in": "r²SCAN", "before_relaxation": {"source": "a calculated one from the Alexandria database", "space_group": "Cmcm", "cell": {"a": 4.365, "b": 11.849, "c": 16.588}, "sites": [["Sr", "4c", 0, 0.0676, 0.25], ["Sr", "8f", 0, 0.3559, 0.0912], ["Zn", "4c", 0, 0.7812, 0.25], ["Zn", "8f", 0, 0.0757, 0.0559], ["Ge", "8f", 0, 0.3514, 0.6138]]}}, "values": {"formation_energy_eV_per_atom": -0.477, "energy_above_hull_meV_per_atom": 65, "cohesive_energy_eV_per_atom": 2.67, "band_gap_eV": 0.0, "states_at_fermi_level_per_eV_per_atom": 0.38, "unenhanced_sommerfeld_coefficient_mJ_per_K2_per_mol_of_atoms": 0.9, "density_g_per_cm3": 4.78, "volume_Å3_per_atom": 26.26, "magnetic_order": "none", "dimensions_of_bonding": 3, "is_polar": false, "nearest_neighbours_Å": {"Zn–Ge": 2.5, "Sr–Zn": 3.19, "Sr–Ge": 3.26}, "neighbours": {"Sr1": "5 Zn (2 at 3.19, 2 at 3.30 and 1 at 3.41 Å), 4 Ge at 3.26 Å and 8 Sr (4 at 4.21 and 4 at 4.32 Å)", "Sr2": "4 Ge (2 at 3.30, 1 at 3.38 and 1 at 3.46 Å), 7 Zn at 3.35 to 3.52 Å and 7 Sr (2 at 4.21, 3 at 4.32 and 2 at 4.42 Å)", "Zn1": "2 Ge at 2.72 Å (111° apart) and 7 Sr (2 at 3.30, 1 at 3.41 and 4 at 3.52 Å)", "Zn2": "2 Ge at 2.50 Å, 1 Zn at 2.54 Å and 6 Sr at 3.19 to 3.43 Å", "Ge": "3 Zn (2 at 2.50 and 1 at 2.72 Å) and 6 Sr at 3.26 to 3.46 Å"}, "lowest_mixture_of_other_formulas": [{"formula": "SrZnGe", "space_group": "P6_3/mmc", "share_of_atoms": 0.5, "formation_energy_eV_per_atom": -0.63, "structure_is_by_analogy": true}, {"formula": "Sr2Ge", "space_group": "Pnma", "share_of_atoms": 0.25, "formation_energy_eV_per_atom": -0.649, "structure_is_from": "the Materials Project"}, {"formula": "SrZn5", "space_group": "Pnma", "share_of_atoms": 0.25, "formation_energy_eV_per_atom": -0.26, "structure_is_from": "the Materials Project"}], "energy_above_that_mixture_meV_per_atom": 65}, "notes_on_the_results": {"notes": ["DFT reaches this structure both by itself and after a learned potential has taken the relaxation's first steps. No distortion of lower symmetry was looked for, except any that an order of spins or orbitals brings, so the crystal may be unstable against one.", "No lower state came from starting with parallel spins."]}, "run_times": {"relaxation_and_ground_state": ["The learned potential PET-MAD, first guess at the structure, which DFT may not use (16 atoms): 12 s on 4 vCPUs (Intel Xeon).", "r²SCAN single point, 3 runs (16 atoms): from 22 s (96 k-points, light settings) to 1.7 min (24 k-points, spin-polarised) on 4 vCPUs (Intel Xeon), summing to 3.2 min.", "r²SCAN single point, 3 runs (16 atoms): from 19 s (216 k-points) to 25 s (96 k-points, spin-polarised, light settings) on 16 vCPUs (Intel Xeon), summing to 65 s.", "r²SCAN relaxation, 2 runs (16 atoms): 22 s (40 k-points, 3 steps) and 44 s (120 k-points, 6 steps) on 16 vCPUs (Intel Xeon).", "r²SCAN single point with band energies (16 atoms, 120 k-points, bands at 130 k-points): 32 s on 16 vCPUs (Intel Xeon).", "Together these used 57 vCPU-minutes."]}}